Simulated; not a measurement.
{"formula": "La2ZnSe4", "space_group": "Fd-3m", "property": "lattice thermal conductivity", "of": {"temperature_K": 600}, "method": {"name": "the phonons' Boltzmann equation with three-phonon, four-phonon and isotope scattering, and wave-like tunnelling between branches, on forces from r²SCAN+rVV10", "program": "The DFT code, phono3py 4.13 and FourPhonon 1.3, with our own scripts for the force constants", "known_error": "In our tests near 300 K, some in PBEsol, crystals that were too anharmonic for this method or had imaginary modes came out at 0.3 to 4 times the measured value."}, "notes": ["The crystal is taken as perfectly ordered, and any mixing of its elements on one kind of site, as in a solid solution, would usually lower the conductivity, and greatly if their masses differ widely.", "Wavevectors q are in the reciprocal axes of the conventional cell."], "caution": "Some of these results are doubtful; see the notes after them.", "structure": {"origin_choice": 2, "cell": {"a": 11.884}, "sites": [["La", "16c", 0, 0, 0], ["Zn", "8b", 0.375, 0.375, 0.375], ["Se", "32e", 0.2525, 0.2525, 0.2525]], "relaxed_in": "r²SCAN+rVV10", "starting_structure": "a guess, made by putting other elements into a known structure and scaling its cell"}, "values": {"conductivity_W_per_m_K": null}, "ground_state": {"method": "r²SCAN+rVV10", "program": "dft", "energy_above_hull_meV_per_atom": 192, "magnetic_order": "none"}, "notes_on_the_results": {"notes": ["The conductivity isn't settled, since in displacements as large as thermal motion's at 600 K the cubic forces are 32.8% of the harmonic ones, and we trust force constants of the lattice at rest only up to 30%. Its phonons' widths are on average 7.1% of their frequencies. The fitted force constants give no imaginary phonon.", "The solution itself came to 0.83 W/(m K), as a mean over directions. That and the figures below may be far off, and count as no values. In our tests, crystals that were too anharmonic mostly came out at 0.4 to 0.9 times their measured conductivities, but CuI at 4 times. The force constants were fitted to the forces in 44 randomly displaced supercells, with Born charges found by perturbation theory with r²SCAN.", "The heat capacity is 1.37 MJ/(m³ K). In displacements as large as classical thermal motion's, the cubic forces are 33% of the harmonic ones. The strongest bonds set that figure, which says little of a loosely held atom. Over all the modes, most of which carry little heat, the phonons' widths are on average 7.1% of their frequencies. Four-phonon collisions make 29% of the scattering of those that carry the heat.", "Half of the heat is carried by phonons below 33 cm⁻¹, and nine tenths below 85, in a spectrum that reaches 215. Half is carried by free paths of over 6.8 nm, in modes that hold 1.4% of the heat capacity. Half is carried by phonons that are faster than 1.7 km/s, and half by those that live longer than 3.6 ps. These medians follow whichever modes still carry the heat, so more scattering can raise them.", "By frequency, in steps of 20 cm⁻¹ from zero, the shares of the heat are 31, 35, 14, 8, 4, 2 and 3%, with 3% above 140. By branch, counted from the lowest at each wavevector, the first 6 carry 18, 25, 15, 4, 5 and 14%, and the other 36 together 20%.", "These are the 8 modes with the largest shares of the heat on this mesh of 729 wavevectors, each with its number of equivalent wavevectors, its frequency, speed and lifetime, and their joint share: branch 2 at q = (1/9, 1/9, 1/9), ×8, 10 cm⁻¹, 1.8 km/s, 55 ps, 6.2%; branch 1 at q = (1/9, 1/9, 1/9), ×8, 10 cm⁻¹, 1.8 km/s, 55 ps, 6.2%; branch 1 at q = (2/9, 0, 0), ×6, 12 cm⁻¹, 1.9 km/s, 45 ps, 3.7%; branch 2 at q = (2/9, 0, 0), ×6, 12 cm⁻¹, 1.9 km/s, 45 ps, 3.7%; branch 6 at q = (1/3, 1/9, 1/9), ×24, 40 cm⁻¹, 3.6 km/s, 3.3 ps, 3.1%; branch 2 at q = (1/3, 1/9, 1/9), ×24, 20 cm⁻¹, 1.8 km/s, 12 ps, 2.8%; branch 2 at q = (2/9, 2/9, 0), ×12, 17 cm⁻¹, 1.9 km/s, 19 ps, 2.7%; branch 6 at q = (2/9, 2/9, 0), ×12, 35 cm⁻¹, 3.6 km/s, 5.1 ps, 2.7%. The modes nearest Γ also stand for the longer waves that the mesh misses, so their shares, and those of the lowest frequencies, depend on the mesh. The four-phonon rates are sampled at random, so the lifetime and share of a mode that is scattered mostly that way can be far off.", "It would be 43% higher without four-phonon scattering, the same with one isotope of each element, and 1% lower by relaxation times, which treat every collision as resisting the flow. Tunnelling between modes gives 29% of it, or 0.24 W/(m K), which is left out of the shares of the heat above. Our own correction for the longest sound waves, which phono3py's mesh samples poorly, gives 8% of the conductivity. In grains of 100 nm, whose walls scatter every phonon, it is 0.73 W/(m K), or 88% as much. That includes 0.24 W/(m K) of tunnelling, which was calculated again with the walls' scattering added to the modes' widths. Of the heat in those grains, tunnelling aside, half is carried below 37 cm⁻¹ and nine tenths below 93, and the lowest three branches carry 51%. Tunnelling isn't calculated again for the mean values without four-phonon scattering and with one isotope of each element, but is held at 0.24 W/(m K).", "By the fitted force constants, the lowest optical mode at Γ is 21 cm⁻¹, with 60% of its kinetic energy on La and 40% on Se; and the lowest mode of the waves that double the cell, at L, is 12 cm⁻¹, moving the atoms mostly across the wavevector, with 58% of its kinetic energy on La and 42% on Se. Under 40 cm⁻¹ the fit can be off by tens of cm⁻¹, and can hide a weak instability. A mode can be low because its atoms are heavy, so these shares needn't show which atom is held most loosely.", "At 600 K its phonons are strongly damped. Heat then also shifts their frequencies, which is left out, and can change the value by a third or more.", "A separate calculation of its harmonic spectrum, by frozen waves, found no imaginary mode at its own wavevectors.", "The remaining notes are on the crystal's structure and ground state.", "At its size, the gap in r²SCAN+rVV10 is typically 20 to 40% too narrow, by our tests, and can be under half the real one."]}, "run_times": {"this_property": ["Drawing of randomly displaced supercells: 1 s on 4 vCPUs (AMD EPYC).", "r²SCAN+rVV10 single point, 48 runs: from 11 s (42 atoms, 4 k-points) to 45 s (70 atoms, 9 k-points) on 16 vCPUs (AMD EPYC), summing to 18 min.", "r²SCAN DFPT permittivity and Born charges with their ground state (14 atoms, 5×5×5 k-mesh, further k-points of its own for the field's response): 49 s on 16 vCPUs (AMD EPYC).", "phono3py and FourPhonon, phonon Boltzmann transport with three-phonon scattering and randomly sampled four-phonon processes, after a fit of force constants to given forces (14 atoms, 729 three-phonon q-points): 2.0 min on 16 vCPUs (AMD EPYC).", "Together these used 5.5 vCPU-hours."]}}